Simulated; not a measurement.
{"formula": "Sr2TeF2", "space_group": "I4/mmm", "property": "point defect", "of": {"defect": "F vacancy"}, "method": {"name": "HSE06 supercell at one k-point, with the atoms held where r²SCAN left them after a search in PBEsol, and corrected for its size", "program": "VASP 6.6.1, with our DFT code for the band gap and the permittivities, and pydefect 0.10.1 for the correction", "known_error": "Seven anion vacancies' levels were 0.5 eV from measured ones on average."}, "notes": ["Charges from +1 to −1 were calculated, in a supercell of 60 atoms whose images lie 11.8 Å apart. There, at one mean-value k-point, away from Γ, VASP relaxed six defect structures with PBEsol, and then, with r²SCAN, the best at each charge that the defect held. A relaxation stops, often at its first step in the second functional, once it is predicted to gain under 4 meV more in the first or 8 meV in the second, and that gain is counted. One that runs out of steps may have up to 50 meV left. The size correction (after Kumagai and Oba) uses a static permittivity of 10.7 to 11.8 by axis.", "The remaining notes are on the crystal's structure and ground state.", "The gap in r²SCAN is typically 20 to 30% too narrow, by our tests."], "caution": "Some of these results are doubtful; see the notes after them.", "values": {"host_band_gap_eV": 3.12, "stable_charges": [1, 0, -1], "transition_levels": [{"charges": "+1/0", "above_valence_band_eV": 1.59, "below_conduction_band_eV": 1.53}, {"charges": "0/-1", "above_valence_band_eV": 2.86, "below_conduction_band_eV": 0.26}]}, "structure": {"cell": {"a": 4.161, "c": 13.18}, "sites": [["Sr", "4e", 0, 0, 0.3534], ["Te", "2a", 0, 0, 0], ["F", "4d", 0, 0.5, 0.25]], "relaxed_in": "r²SCAN", "starting_structure": "a calculated one, made by putting other elements into a structure from the Materials Project or the Crystallography Open Database and relaxing it with the learned potential PET-OMat"}, "ground_state": {"method": "r²SCAN", "program": "our DFT code", "energy_above_hull_meV_per_atom": 16, "magnetic_order": "none"}, "notes_on_the_results": {"notes": ["VASP then ran HSE06 on three of the defect's structures and on the perfect cell, with the atoms held. Those are the states that were stable in r²SCAN or might become so, and the hybrid hasn't tested any other charge. The valence-band top is the perfect cell's highest level, moved by r²SCAN's step from its k-point to the true top, and the gap of 3.1 eV is HSE06's by our DFT code. These values leave out spin–orbit coupling, which narrows the ground state's gap by 0.04 eV.", "As the Fermi level rises through the gap, the defect's charge goes from +1 to 0, then −1. (+1/0) lies 1.59 eV above the valence-band top and 1.53 eV below the conduction-band bottom. (0/−1) lies 2.86 eV above the valence-band top and 0.26 eV below the conduction-band bottom.", "Counting from the valence-band top, the study from r²SCAN's energies, in the same gap, has (+1/0) at 1.50 eV; (0/−1) at 2.92 eV.", "At a charge of +1, its 4 nearest Sr (at first 2.49 Å away) move about 0.2 Å outwards, and its 4 nearest F (at first 2.94 Å away) move about 0.15 Å inwards. At a charge of 0, with one unpaired electron and 77% of the atoms' spin on four Sr, its 4 nearest Sr (at first 2.49 Å away) move about 0.05 Å outwards, and its 4 nearest F (at first 2.94 Å away) move by under 0.05 Å on average. At a charge of −1, its 4 nearest Sr (at first 2.49 Å away) move about 0.05 Å inwards, and its 4 nearest F (at first 2.94 Å away) move about 0.05 Å outwards.", "HSE06 often makes so wide a gap too narrow, by a few tenths of an eV or, in the widest, by over 2 eV, so levels may lie further from one edge or both than is given, and one just inside the true gap may be missed."]}, "run_times": {"this_property": ["Our DFT code, r²SCAN single point (5 atoms, 72 k-points): 5 s on 4 vCPUs (Intel Xeon).", "Our DFT code, HSE06 single point (5 atoms, 72 k-points): 7 s on 16 vCPUs (AMD EPYC).", "Our DFT code, r²SCAN single point with band energies (5 atoms, 147 k-points, bands at 4 k-points): 6 s on 4 vCPUs (Intel Xeon).", "Our DFT code, r²SCAN DFPT Γ-point phonons, permittivity and Born charges with their ground state (5 atoms, 72 k-points, 243-point k-mesh for the density and further k-points of its own for the field's response): 68 s on 4 vCPUs (Intel Xeon).", "pydefect, finite-size charge corrections, 7 runs: 2 to 3 s each on 4 vCPUs, summing to 15 s.", "Its runs, timed or not, include those on the perfect crystal, and the semilocal search for the defect's structures."]}}